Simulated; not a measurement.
{"formula": "AmGeF7", "space_group": "P2_1", "property": "electric field gradients and quadrupole couplings", "method": {"name": "r²SCAN", "program": "dft", "known_error": "In our tests on 74 crystals, none a known magnet or with a U, 83 quadrupole couplings lay typically 10% from the measured ones, but small ones can be far off, and in four salts with nearly degenerate d orbitals Fe's Mössbauer splittings were mostly 1.6 to 3 times too large."}, "notes": ["The gradients are for atoms at rest. Vzz is the tensor's principal value of largest size. A coupling is the size of eQVzz/h, for the isotope's tabulated quadrupole moment Q (Stone, IAEA, INDC(NDS)-0833, 2021). A site's number counts its element's sites in the structure's order.", "Spin–orbit coupling is left out, which can move the gradients at and beside Am. In our tests it moved some heavy elements' by next to nothing, and Bi's in Bi₂Se₃ by over half.", "The gradients are those of the magnetic state, whose order, uneven filling of the orbitals or slight distortion can give a site a gradient or an asymmetry that the structure's symmetry forbids. Where it makes a site's atoms differ, the largest is given. An NQR line leaves out the hyperfine field of that order, which would split it.", "The remaining notes are on the crystal's structure and ground state.", "Nearly all the compounds of Am from which the hull is built are copies of like elements' compounds, so a missing competing phase is likelier than usual.", "A partly filled 5f shell has several states in r²SCAN, and a calculation can end in one that is up to 0.1 eV per atom above the lowest, with another gap and another ranking of the magnetic orders. In our tests against measurement, r²SCAN bound trivalent americium too weakly, by about 0.8 eV for each Am atom, and tetravalent by 0.4. So it can make americium divalent where it really isn't.", "The ground state's moments on americium are the spins alone, without the orbital moments that spin–orbit coupling brings. In trivalent americium, the usual kind, the orbital moment cancels the spin, so americium may really have no moment.", "r²SCAN puts the filled 5f levels of americium too high and the empty ones too low, so the real gap may be much wider than r²SCAN's, as it was by 1.5 to 2 eV in our tests of three dioxides.", "The ground state's two gaps alone don't show whether spin–orbit coupling has inverted the bands.", "With spin–orbit coupling a gap in r²SCAN is usually too narrow, unless the bands are inverted, so it needn't be nearer the real one than the gap without.", "r²SCAN can choose the wrong magnetic order, or give one to a crystal that really has none."], "caution": "Some of these results are doubtful; see the notes after them.", "values": {"sites": {"Am": {"Vzz_1e21_V_per_m2": null}, "Ge": {"Vzz_1e21_V_per_m2": 0.75, "asymmetry": 0.85, "Vzz_axis": "at 70° to its shortest bond (to F)", "isotope": "73Ge", "quadrupole_coupling_size_MHz": 3.54, "highest_NQR_line_MHz": 0.553}, "F1": {"Vzz_1e21_V_per_m2": 5.35, "asymmetry": 0.71}, "F2": {"Vzz_1e21_V_per_m2": 15.5, "asymmetry": 0.02}, "F3": {"Vzz_1e21_V_per_m2": 15.0, "asymmetry": 0.06}, "F4": {"Vzz_1e21_V_per_m2": 16.0, "asymmetry": 0.04}, "F5": {"Vzz_1e21_V_per_m2": 15.2, "asymmetry": 0.05}, "F6": {"Vzz_1e21_V_per_m2": 15.1, "asymmetry": 0.02}, "F7": {"Vzz_1e21_V_per_m2": 15.7, "asymmetry": 0.04}}}, "structure": {"cell": {"a": 6.095, "b": 5.398, "c": 8.05, "beta": 102.1}, "sites": [["Am", "2a", 0.1599, 0, 0.1895], ["Ge", "2a", 0.3092, 0.0159, 0.7217], ["F", "2a", 0.0875, 0.6312, 0.0439], ["F", "2a", 0.0956, 0.7839, 0.7147], ["F", "2a", 0.098, 0.256, 0.695], ["F", "2a", 0.2723, 0.0002, 0.4947], ["F", "2a", 0.3495, 0.0349, 0.949], ["F", "2a", 0.4842, 0.754, 0.274], ["F", "2a", 0.4719, 0.2869, 0.2583]], "relaxed_in": "r²SCAN", "starting_structure": "a guess, made by putting other elements into another crystal's structure, with its cell estimated from like compounds, by learned potentials and a fit to DFT's volumes"}, "ground_state": {"method": "r²SCAN", "program": "dft", "energy_above_hull_meV_per_atom": 0, "magnetic_order": "ferromagnetic", "kind_of_order_is_decided_in_this_method": false}, "notes_on_the_results": {"notes": ["In 10²¹ V/m², Vzz comes out as +16.9 (asymmetry 0.68) at Am. That isn't given as a value, since the f shell may be partly filled, and this calculation can't be relied on for which of its orbitals are filled.", "By Löwdin's projections, Ge's p orbital along the axis of Vzz holds 0.45 electrons, and the two across it 0.45 each on average. These counts move charge from anions to cations, so they compare only between sites with like neighbours, and to about 0.03 electron. In our tests an imbalance of under 0.2 electron followed the gradient poorly.", "Where the asymmetry is near 1, Vzz's sign and axis say little.", "The remaining notes are on the crystal's structure and ground state.", "The magnetic order is undecided, since the lowest states are too close to rank with confidence."]}, "run_times": {"this_property": ["r²SCAN single point with electric field gradients (18 atoms, 144 k-points, spin-polarised): 92 s on 16 vCPUs (Intel Xeon).", "r²SCAN single point (18 atoms, 144 k-points, spin-polarised): 2.1 min on 16 vCPUs (Intel Xeon).", "Together these used 58 vCPU-minutes."]}}